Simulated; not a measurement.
{"material": "amorphous Ge₂₇As₁₈Se₅₅", "family": "infrared chalcogenide glasses", "design": {"base": "Se", "second": "Ge", "second_percent": 27, "third": "As", "third_percent": 18, "fourth": null, "fourth_percent": 0}, "nominal_atomic_percent": {"As": 18.0, "Ge": 27.0, "Se": 55.0}, "method": "One cell of this glass, which learned potentials quenched from the melt and DFT then relaxed. One cell's values scatter about the glass's. The melts were cooled under a load, which was chosen to bring six trial glasses near their measured densities. So fast a quench leaves more disorder than a real glass has, and the composition may really crystallise or unmix. VASP then calculated the cells in r²SCAN+rVV10 at one k-point, without spin. A cell counts as relaxed if no force is over 0.15 eV/Å. A learned potential proposes how the ions follow a strain or a field, and directions in which it slides are pinned. That can leave one cell's modulus a fifth too high. The moduli are Voigt's averages, an upper bound. Neighbours are counted within 0.4 Å of the sum of their covalent radii but not across four-membered rings, and their means are over the atoms. The mean bond length averages each kind of bond's median. The formation energy is from the elements' crystals and molecules, whose runs had their own cutoff and k-meshes, with no correction. The electrons' responses are plain r²SCAN's. The spectrum is of independent electrons on a finer mesh, with the empty bands raised by HSE06's shift. Tauc's line is fitted where α is 100,000 to 400,000 per cm. The index is at 1550 nm, from that spectrum alone. The index leaves out the defects' absorption, below the Tauc gap or under 0.25 eV in r²SCAN. A nearly gapless cell's index can be a fifth from the others'.", "check_against_measurements": {"summary": "Against measurements on chalcogenide films and glasses, this method's mean error, and its root-mean-square error in a change, were: density 3% low and 4% (32 cases, and 1 with no value); Young's modulus 14% low and 20% (32 cases); index 7% high and 11% (18 cases); dielectric constant κ 4% high and 24% (8 cases, and 2 with no value); Tauc gap 22% low and 29% (27 cases). Over amorphous materials of all sorts, they were 1% high and 2% for 50 bond lengths, and 1% high and 13% for 53 coordination numbers. Between like materials the Tauc gap did no better than predicting no change. There were too few cases to judge dielectric constant κ. No formation energy or thermal conductivity was compared.", "properties": {"density": {"bar": "met", "least_change_taken_as_resolved": "10%"}, "Young's modulus": {"bar": "missed, with an error in a change of 20%, against a bar of 13% and 44% for predicting no change", "least_change_taken_as_resolved": "22%"}, "refractive index": {"bar": "missed, with an error in a change of 11%, against a bar of 3.5% and 22% for predicting no change", "least_change_taken_as_resolved": "13%"}, "mean bond length": {"bar": "missed, with an error in a change of 2.7% among films, against a bar of 2% and 22% for predicting no change", "least_change_taken_as_resolved": "4%"}, "mean coordination number": {"bar": "missed, with an error in a change of 13% (15% among films), against a bar of 10% and 69% for predicting no change", "least_change_taken_as_resolved": "17%"}}, "failed": {"Tauc gap, between like materials": "an error in a change of 29%, against a bar of 9% and 24% for predicting no change"}}, "atoms_in_the_cell": {"As": 18, "Ge": 27, "Se": 55}, "density_g_per_cm3": 4.333, "youngs_modulus_gpa": 18.451, "mean_coordination": 2.72, "mean_bond_length_angstrom": 2.408, "formation_energy_ev_per_atom": -0.134, "refractive_index": 2.739, "tauc_gap_ev": 1.45, "bulk_modulus_gpa": 14.12, "shear_modulus_gpa": 7.195, "hse06_gap_between_levels_at_gamma_ev": 0.632, "failures": ["It gave no response to a field. Its gap in r²SCAN is under 0.25 eV, which is too narrow for a finite field."], "structure_from_the_learned_potential": {"cubic_cell_side_angstrom": 14.303, "positions_angstrom": {"As": [[8.593, 4.893, 5.04], [14.163, 11.317, 12.517], [7.719, 8.685, 4.376], [14.269, 13.248, 9.648], [6.502, 3.002, 7.163], [0.004, 3.671, 14.071], [2.411, 13.719, 10.134], [1.848, 4.908, 9.857], [13.839, 10.874, 10.11], [2.4, 7.244, 13.885], [3.501, 0.765, 2.754], [3.216, 2.937, 1.527], [5.703, 10.096, 4.711], [14.055, 12.773, 7.238], [2.644, 6.782, 8.472], [4.057, 1.642, 5.081], [0.491, 7.495, 7.31], [2.286, 3.025, 8.315]], "Ge": [[7.075, 11.86, 11.562], [7.088, 10.186, 8.024], [12.376, 2.176, 13.64], [13.982, 0.856, 6.649], [13.901, 9.361, 1.163], [11.622, 13.554, 4.555], [12.026, 6.608, 2.916], [0.812, 11.647, 3.606], [5.616, 13.746, 0.112], [8.128, 4.576, 11.361], [13.765, 5.227, 9.3], [8.917, 11.818, 3.995], [3.332, 2.004, 13.5], [5.217, 8.251, 1.617], [5.761, 6.073, 12.877], [10.396, 9.83, 8.489], [12.147, 9.773, 4.226], [12.14, 4.506, 11.066], [4.465, 3.956, 4.295], [10.348, 4.216, 2.026], [6.547, 1.289, 11.583], [1.884, 10.146, 9.85], [12.099, 12.712, 12.881], [8.237, 8.186, 10.769], [1.424, 3.934, 6.203], [9.534, 11.699, 11.631], [2.098, 12.255, 6.869]], "Se": [[6.928, 12.087, 5.232], [6.283, 5.883, 10.518], [8.724, 9.962, 2.599], [2.84, 12.338, 4.622], [8.557, 3.278, 3.312], [10.451, 9.592, 11.039], [5.092, 10.48, 2.391], [13.087, 0.042, 0.009], [11.932, 2.187, 11.294], [6.179, 13.652, 10.277], [8.89, 11.789, 8.458], [1.397, 10.899, 1.442], [8.843, 3.575, 7.053], [2.556, 5.382, 4.671], [11.839, 10.227, 1.945], [1.226, 2.395, 12.434], [13.738, 5.238, 6.776], [4.626, 2.669, 11.571], [10.156, 11.859, 13.944], [6.122, 5.039, 5.759], [5.27, 4.025, 2.061], [0.747, 2.075, 4.873], [6.252, 9.908, 10.49], [13.5, 9.104, 13.162], [10.205, 2.707, 0.213], [3.198, 11.671, 11.069], [2.597, 10.029, 7.572], [3.444, 13.834, 7.95], [13.702, 13.59, 3.409], [11.61, 0.981, 6.174], [7.315, 0.943, 13.753], [10.873, 11.39, 5.573], [10.096, 5.73, 10.665], [12.329, 4.288, 3.347], [14.182, 7.19, 2.116], [5.945, 8.334, 13.634], [9.781, 13.804, 3.053], [7.573, 4.725, 13.668], [6.455, 1.382, 5.412], [13.405, 5.513, 12.839], [8.231, 2.435, 10.359], [6.683, 7.008, 3.062], [11.384, 7.679, 4.977], [11.012, 13.369, 10.83], [0.099, 2.092, 8.688], [13.336, 7.585, 9.203], [2.557, 7.985, 10.57], [6.315, 11.566, 13.824], [10.226, 6.511, 1.388], [5.692, 14.142, 2.439], [0.051, 9.92, 5.014], [3.388, 13.937, 13.659], [3.076, 7.279, 1.844], [3.501, 5.331, 13.112], [8.529, 8.066, 8.269]]}}, "structure_relaxed_by_dft": {"cubic_cell_side_angstrom": 14.314, "positions_angstrom": {"As": [[8.784, 5.037, 4.946], [14.234, 11.429, 12.619], [7.589, 8.602, 4.456], [0.039, 13.275, 9.702], [6.475, 2.978, 7.168], [0.114, 3.736, 14.056], [2.506, 13.679, 10.196], [1.981, 4.874, 9.699], [13.865, 10.923, 10.218], [2.315, 7.13, 13.823], [3.437, 0.76, 2.695], [3.297, 2.967, 1.484], [5.566, 10.036, 4.708], [14.047, 12.778, 7.318], [2.687, 6.82, 8.4], [3.947, 1.607, 5.031], [0.464, 7.463, 7.206], [2.405, 3.091, 8.032]], "Ge": [[7.149, 11.868, 11.68], [7.188, 10.264, 8.151], [12.496, 2.24, 13.565], [13.961, 0.85, 6.693], [13.873, 9.444, 1.238], [11.501, 13.54, 4.742], [11.989, 6.575, 2.8], [0.679, 11.649, 3.718], [5.648, 13.757, 0.167], [8.213, 4.574, 11.328], [13.845, 5.236, 9.282], [8.833, 11.739, 4.087], [3.483, 2.071, 13.472], [5.154, 8.171, 1.631], [5.758, 6.101, 12.785], [10.589, 9.938, 8.647], [12.025, 9.638, 4.26], [12.228, 4.506, 11.048], [4.266, 3.976, 4.401], [10.413, 4.167, 1.832], [6.663, 1.303, 11.65], [1.876, 10.139, 9.88], [12.146, 12.814, 12.961], [8.396, 8.139, 10.752], [1.28, 3.948, 6.032], [9.592, 11.77, 11.658], [2.069, 12.293, 6.913]], "Se": [[6.835, 11.995, 5.328], [6.423, 5.879, 10.402], [8.654, 9.876, 2.687], [2.752, 12.352, 4.645], [8.712, 3.349, 3.212], [10.536, 9.633, 11.207], [4.995, 10.438, 2.42], [13.228, 0.127, 0.018], [12.197, 2.168, 11.191], [6.239, 13.652, 10.396], [8.998, 11.88, 8.625], [1.337, 10.993, 1.547], [8.827, 3.649, 6.841], [2.236, 5.325, 4.362], [11.779, 10.255, 1.972], [1.353, 2.442, 12.424], [13.65, 5.22, 6.773], [4.74, 2.674, 11.507], [10.184, 12.0, 14.002], [5.352, 4.941, 6.272], [5.326, 3.987, 2.23], [0.607, 1.985, 4.838], [6.382, 9.884, 10.634], [13.633, 9.188, 13.222], [10.284, 2.82, 14.18], [3.284, 11.596, 11.078], [2.515, 10.035, 7.579], [3.488, 13.809, 8.008], [13.519, 13.543, 3.485], [11.56, 0.973, 6.352], [7.284, 1.037, 13.893], [10.788, 11.316, 5.638], [10.18, 5.642, 10.461], [12.509, 4.26, 3.005], [14.175, 7.289, 2.18], [5.908, 8.331, 13.666], [9.609, 13.839, 3.307], [7.66, 4.835, 13.616], [6.373, 1.542, 5.229], [13.582, 5.561, 12.758], [8.394, 2.385, 10.457], [6.559, 6.919, 3.158], [11.148, 7.494, 4.888], [11.08, 13.467, 10.899], [0.27, 2.08, 8.676], [13.36, 7.61, 9.104], [2.448, 7.92, 10.554], [6.416, 11.589, 13.941], [10.249, 6.49, 1.213], [5.624, 14.075, 2.512], [14.25, 9.894, 5.084], [3.465, 13.992, 13.628], [3.0, 7.212, 1.794], [3.52, 5.29, 13.044], [8.736, 8.187, 8.231]]}}, "run_times": ["melt and quench on a learned NEP in LAMMPS, and an anneal on PET-MAD-S 1.6, 6 runs (100 atoms): 1,079 to 1,319 s each on 4 vCPUs (AMD EPYC).", "r²SCAN+rVV10 relaxation in VASP, 6 runs (100 atoms): 514 to 2,154 s each on 16 vCPUs (AMD EPYC, Intel Xeon).", "r²SCAN response to a field in VASP, with no result: 119 s on 16 vCPUs (AMD EPYC).", "r²SCAN+rVV10 elastic constants in VASP, 6 runs (100 atoms): 656 to 2,423 s each on 16 vCPUs (AMD EPYC, Intel Xeon).", "HSE06 levels in VASP, 4 runs (100 atoms): 144 to 305 s each on 16 vCPUs (AMD EPYC).", "r²SCAN optical spectrum in VASP, 4 runs (100 atoms): 413 to 837 s each on 16 vCPUs (AMD EPYC, Intel Xeon).", "r²SCAN response to a field in VASP, 3 runs (100 atoms): 1,505 to 3,129 s each on 16 vCPUs (AMD EPYC, Intel Xeon).", "r²SCAN+rVV10 force constants in VASP, 3 runs (100 atoms): 502 to 707 s each on 16 vCPUs (AMD EPYC, Intel Xeon)."]}